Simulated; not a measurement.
{"formula": "C32H16GeI2N8", "space_group": "P-1", "property": "electric field gradients and quadrupole couplings", "method": {"name": "r²SCAN+rVV10", "program": "dft", "known_error": "In our tests on 74 crystals, 83 quadrupole couplings of various elements lay typically 10% from the measured ones, and within 25% four times in five, though small ones can be far off."}, "notes": ["The gradients are for atoms at rest. Vzz is the tensor's principal value of largest size. A coupling is the size of eQVzz/h, for the isotope's tabulated quadrupole moment Q (Stone, IAEA, INDC(NDS)-0833, 2021). A site's number counts its element's sites in the structure's order.", "Spin–orbit coupling is left out, which can move the gradients at and beside I. In our tests it moved some heavy elements' by next to nothing, and Bi's in Bi₂Se₃ by over half.", "Our tests had no ²H, and no ¹⁴N in a molecule. Where water or a CH₃, NH₃ or NH₄ group turns, a measured coupling is an average, and can be far smaller."], "caution": "The crystal's structure or ground state is in some doubt; see the notes after the results.", "values": {"sites": {"Ge": {"Vzz_1e21_V_per_m2": 4.05, "asymmetry": 0.33, "isotope": "73Ge", "quadrupole_coupling_size_MHz": 19.2, "highest_NQR_line_MHz": 3.17}, "C1": {"Vzz_1e21_V_per_m2": -2.38, "asymmetry": 0.5}, "C2": {"Vzz_1e21_V_per_m2": 3.13, "asymmetry": 0.13}, "C3": {"Vzz_1e21_V_per_m2": 2.38, "asymmetry": 0.5}, "C4": {"Vzz_1e21_V_per_m2": 2.98, "asymmetry": 0.09}, "C5": {"Vzz_1e21_V_per_m2": 2.43, "asymmetry": 0.49}, "C6": {"Vzz_1e21_V_per_m2": -2.37, "asymmetry": 0.53}, "C7": {"Vzz_1e21_V_per_m2": -2.44, "asymmetry": 0.48}, "C8": {"Vzz_1e21_V_per_m2": 3.3, "asymmetry": 0.09}, "C9": {"Vzz_1e21_V_per_m2": 3.01, "asymmetry": 0.15}, "C10": {"Vzz_1e21_V_per_m2": -2.42, "asymmetry": 0.52}, "C11": {"Vzz_1e21_V_per_m2": 2.4, "asymmetry": 0.53}, "C12": {"Vzz_1e21_V_per_m2": 2.43, "asymmetry": 0.51}, "C13": {"Vzz_1e21_V_per_m2": 3.32, "asymmetry": 0.2}, "C14": {"Vzz_1e21_V_per_m2": 3.06, "asymmetry": 0.06}, "C15": {"Vzz_1e21_V_per_m2": 3.1, "asymmetry": 0.1}, "C16": {"Vzz_1e21_V_per_m2": 3.09, "asymmetry": 0.07}, "N1": {"Vzz_1e21_V_per_m2": 3.78, "asymmetry": 0.73, "isotope": "14N", "quadrupole_coupling_size_MHz": 1.87, "highest_NQR_line_MHz": 1.74}, "N2": {"Vzz_1e21_V_per_m2": -9.18, "asymmetry": 0.02, "isotope": "14N", "quadrupole_coupling_size_MHz": 4.54, "highest_NQR_line_MHz": 3.42}, "N3": {"Vzz_1e21_V_per_m2": 3.8, "asymmetry": 0.75, "isotope": "14N", "quadrupole_coupling_size_MHz": 1.88, "highest_NQR_line_MHz": 1.76}, "N4": {"Vzz_1e21_V_per_m2": -8.96, "asymmetry": 0.01, "isotope": "14N", "quadrupole_coupling_size_MHz": 4.43, "highest_NQR_line_MHz": 3.34}, "H1": {"Vzz_1e21_V_per_m2": 2.82, "asymmetry": 0.05, "isotope": "2H", "quadrupole_coupling_size_MHz": 0.195, "highest_NQR_line_MHz": 0.149}, "H2": {"Vzz_1e21_V_per_m2": 2.89, "asymmetry": 0.06, "isotope": "2H", "quadrupole_coupling_size_MHz": 0.199, "highest_NQR_line_MHz": 0.153}, "H3": {"Vzz_1e21_V_per_m2": 2.81, "asymmetry": 0.06, "isotope": "2H", "quadrupole_coupling_size_MHz": 0.194, "highest_NQR_line_MHz": 0.148}, "H4": {"Vzz_1e21_V_per_m2": 2.9, "asymmetry": 0.04, "isotope": "2H", "quadrupole_coupling_size_MHz": 0.201, "highest_NQR_line_MHz": 0.153}, "H5": {"Vzz_1e21_V_per_m2": 2.84, "asymmetry": 0.06, "isotope": "2H", "quadrupole_coupling_size_MHz": 0.196, "highest_NQR_line_MHz": 0.15}, "H6": {"Vzz_1e21_V_per_m2": 2.79, "asymmetry": 0.04, "isotope": "2H", "quadrupole_coupling_size_MHz": 0.193, "highest_NQR_line_MHz": 0.147}, "H7": {"Vzz_1e21_V_per_m2": 2.86, "asymmetry": 0.06, "isotope": "2H", "quadrupole_coupling_size_MHz": 0.198, "highest_NQR_line_MHz": 0.151}, "H8": {"Vzz_1e21_V_per_m2": 2.88, "asymmetry": 0.04, "isotope": "2H", "quadrupole_coupling_size_MHz": 0.199, "highest_NQR_line_MHz": 0.151}, "I": {"Vzz_1e21_V_per_m2": 49.1, "asymmetry": 0.03, "Vzz_axis": "towards a neighbouring Ge", "isotope": "127I", "quadrupole_coupling_size_MHz": 817, "highest_NQR_line_MHz": 245}}}, "structure": {"cell": {"a": 7.377, "b": 8.567, "c": 11.4, "alpha": 72.72, "beta": 77.59, "gamma": 86.34}, "sites": [["Ge", "1a", 0, 0, 0], ["C", "2i", 0.0033, 0.2176, 0.1613], ["C", "2i", 0.0267, 0.67, 0.6481], ["C", "2i", 0.061, 0.7785, 0.7105], ["C", "2i", 0.1055, 0.7063, 0.5208], ["C", "2i", 0.1736, 0.9166, 0.6481], ["C", "2i", 0.1786, 0.0021, 0.7391], ["C", "2i", 0.1891, 0.3136, 0.9633], ["C", "2i", 0.2175, 0.845, 0.4583], ["C", "2i", 0.254, 0.9515, 0.5212], ["C", "2i", 0.2626, 0.2237, 0.7929], ["C", "2i", 0.3155, 0.4315, 0.8693], ["C", "2i", 0.3614, 0.3747, 0.7634], ["C", "2i", 0.3934, 0.574, 0.8711], ["C", "2i", 0.4374, 0.399, 0.3425], ["C", "2i", 0.4868, 0.4572, 0.6569], ["C", "2i", 0.4832, 0.3416, 0.2365], ["N", "2i", 0.0717, 0.9177, 0.8525], ["N", "2i", 0.1184, 0.3259, 0.0764], ["N", "2i", 0.1617, 0.19, 0.9141], ["N", "2i", 0.2698, 0.1397, 0.7122], ["H", "2i", 0.0588, 0.4375, 0.3024], ["H", "2i", 0.0814, 0.6267, 0.4673], ["H", "2i", 0.2761, 0.8683, 0.3589], ["H", "2i", 0.3417, 0.0578, 0.4738], ["H", "2i", 0.3397, 0.3312, 0.4249], ["H", "2i", 0.3594, 0.6173, 0.9533], ["H", "2i", 0.4195, 0.2303, 0.2377], ["H", "2i", 0.4746, 0.5921, 0.422], ["I", "2i", 0.2767, 0.8341, 0.1047]], "relaxed_in": "r²SCAN+rVV10", "starting_structure": "a measured one from the Crystallography Open Database"}, "ground_state": {"method": "r²SCAN+rVV10", "program": "dft", "energy_above_hull_meV_per_atom": 220, "magnetic_order": "none"}, "notes_on_the_results": {"notes": ["By Löwdin's projections, I's p orbital along the axis of Vzz holds 1.52 electrons, and the two across it 1.93 each on average. These counts move charge from anions to cations, so they compare only between sites with like neighbours, and to about 0.03 electron. In our tests such counts followed large changes of a gradient, but not always those of about 10%.", "The remaining notes are on the crystal's structure and ground state.", "In our tests on crystals of molecules, so narrow a gap in r²SCAN+rVV10 was typically 25 to 40% narrower than HSE06's, which may itself be too narrow."]}, "run_times": {"this_property": ["r²SCAN+rVV10 single point with electric field gradients (59 atoms, 72 k-points): 21 s on 16 vCPUs (AMD EPYC).", "r²SCAN+rVV10 single point (59 atoms, 72 k-points): 86 s on 16 vCPUs (Intel Xeon).", "Together these used 29 vCPU-minutes."]}}